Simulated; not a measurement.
{"formula": "CaInGa4", "space_group": "P6/mmm", "property": "relaxed structure and formation energy", "method": {"name": "r²SCAN", "program": "dft", "known_error": "On alloys and other crystals with few anions or none in our tests, it missed measured formation enthalpies by 0.05 eV per atom and volumes by 1.5% on average. Its competing phases and elements may have used any of our builds. Put on one zero, their energies agreed within 0.13 meV per atom in nine of ten, but about one magnetic run in fifty ended in another state."}, "notes": ["The hull is built from a list of measured and predicted phases of these elements, in the same method. Most of those were relaxed by a learned potential and then loosely by DFT, which in a few left the potential's cell as it was.", "The states at the Fermi level are averaged over about 0.1 eV.", "The formation energy is relative to fcc Ca, tetragonal In and α-Ga.", "Our list of phases has no other structure of this formula, so none was compared."], "values": {"formation_energy_eV_per_atom": -0.236, "energy_above_hull_meV_per_atom": 116, "cohesive_energy_eV_per_atom": 2.88, "band_gap_eV": 0.0, "states_at_fermi_level_per_eV_per_atom": 0.33, "unenhanced_sommerfeld_coefficient_mJ_per_K2_per_mol_of_atoms": 0.79, "density_g_per_cm3": 5.84, "volume_Å3_per_atom": 20.56, "magnetic_order": "none", "dimensions_of_bonding": 3, "is_polar": false, "nearest_neighbours_Å": {"Ga–Ga": 2.68, "In–Ga": 3.06, "Ca–Ga": 3.25}, "neighbours": {"Ca": "12 Ga at 3.25 Å and 2 In at 3.31 Å", "In": "12 Ga at 3.06 Å and 2 Ca at 3.31 Å", "Ga": "4 Ga (3 at 2.68 and 1 at 2.95 Å), 3 In at 3.06 Å and 3 Ca at 3.25 Å"}, "lowest_mixture_of_other_formulas": [{"formula": "CaGa4", "space_group": "I4/mmm", "share_of_atoms": 0.833, "formation_energy_eV_per_atom": -0.422, "structure_is_from": "the Materials Project"}, {"formula": "In", "share_of_atoms": 0.167}], "energy_above_that_mixture_meV_per_atom": 116}, "structure": {"cell": {"a": 4.636, "c": 6.628}, "sites": [["Ca", "1a", 0, 0, 0], ["In", "1b", 0, 0, 0.5], ["Ga", "4h", "1/3", "2/3", 0.2777]], "relaxed_in": "r²SCAN", "before_relaxation": {"source": "a calculated one from the Alexandria database", "space_group": "Cmmm", "cell": {"a": 4.626, "b": 8.359, "c": 6.63}, "sites": [["Ca", "2a", 0, 0, 0], ["In", "2d", 0, 0, 0.5], ["Ga", "8n", 0, 0.3342, 0.2761]]}}, "notes_on_the_results": {"notes": ["DFT reaches this structure both by itself and after a learned potential has taken the relaxation's first steps. No distortion of lower symmetry was looked for, except any that an order of spins or orbitals brings, so the crystal may be unstable against one.", "The crystal's relaxation began in space group Cmmm with 6 atoms in the primitive cell, and ended within 0.03 Å of the higher symmetry of space group P6/mmm.", "No moments survive from a start with parallel spins."]}, "run_times": {"relaxation_and_ground_state": ["The learned potential PET-MAD, first guess at the structure, which DFT may not use (6 atoms): 14 s on 4 vCPUs (AMD EPYC).", "r²SCAN single point, 4 runs (6 atoms): from 15 s (90 k-points, spin-polarised) to 26 s (288 k-points, spin-polarised, light settings) on 4 vCPUs (Intel Xeon), summing to 72 s.", "r²SCAN relaxation, 2 runs (6 atoms): 17 s (120 k-points, 5 steps) and 44 s (320 k-points, 8 steps) on 4 vCPUs (Intel Xeon).", "r²SCAN relaxation (6 atoms, 756 k-points, 6 steps): 15 s on 16 vCPUs (Intel Xeon).", "r²SCAN single point with band energies (6 atoms, 400 k-points, bands at 301 k-points): 13 s on 16 vCPUs (Intel Xeon).", "Together these used 17 vCPU-minutes."]}}